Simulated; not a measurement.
{"formula": "Ba2Zr7O16", "space_group": "R-3", "property": "point defect", "of": {"defect": "K on Ba's site"}, "method": {"name": "DD-RSH-CAM supercell at one k-point, with the atoms held where r²SCAN left them after a search in PBEsol, and corrected for its size", "program": "VASP 6.6.1, with our DFT code for the band gap and the permittivities, and pydefect 0.10.1 for the correction", "known_error": "Four deep acceptors' levels were 0.4 to 1.2 eV deeper than measured."}, "notes": ["Charges from +3 to −1 were calculated, in a supercell of 75 atoms whose images lie 9.8 Å apart. There, at one mean-value k-point, away from Γ, VASP relaxed 16 defect structures with PBEsol, and then, with r²SCAN, the best at each charge that the defect held. A relaxation stops, often at its first step in the second functional, once it is predicted to gain under 4 meV more in the first or 8 meV in the second, and that gain is counted. One that runs out of steps may have up to 50 meV left. The size correction (after Kumagai and Oba) uses a static permittivity of 21 to 24 by axis.", "VASP then ran DD-RSH-CAM on four of the defect's structures and on the perfect cell, with the atoms held. Those are the states that were stable in r²SCAN or might become so, and the hybrid hasn't tested any other charge. The valence-band top is the perfect cell's highest level, moved by r²SCAN's step from its k-point to the true top, and the gap of 6.5 eV is DD-RSH-CAM's by our DFT code. DD-RSH-CAM's share of exact exchange falls from 100% at short range to 22% at long range, which is the inverse of the crystal's electronic permittivity, and is half way between at 0.3 Å. Where a band edge is made of d levels whose shell isn't full, DD-RSH-CAM's gap can be far too wide: by 1 to 3 eV in the monoxides from MnO to NiO (Liu et al., 2020, J. Phys.: Condens. Matter 32, 015502). In our tests it is 0.7 eV too wide in TiO₂, whose shell is empty, and in LiCoO₂, whose cobalt has no moment, it is 6.5 eV where HSE06 gives 4.2.", "This K has no valence electron left to give once the defect's charge is −1, so at +1 the further holes are on the host's atoms. Only the nearest neighbours are listed, so longer bonds may be left out.", "The remaining notes are on the crystal's structure and ground state.", "The gap in r²SCAN is typically 20 to 30% too narrow, by our tests."], "caution": "Some of these results are doubtful; see the notes after them.", "values": {"host_band_gap_eV": 6.49, "stable_charges": null, "transition_levels": [{"charges": "+1/-1", "above_valence_band_eV": null, "below_conduction_band_eV": null}]}, "structure": {"cell": {"a": 6.479, "c": 27.197}, "sites": [["Ba", "6c", 0, 0, 0.3337], ["Zr", "3a", 0, 0, 0], ["Zr", "18f", 0.0021, 0.3689, 0.8837], ["O", "6c", 0, 0, 0.2342], ["O", "6c", 0, 0, 0.4315], ["O", "18f", 0.0054, 0.2693, 0.9551], ["O", "18f", 0.0132, 0.2889, 0.1374]], "relaxed_in": "r²SCAN", "starting_structure": "a calculated one from the Materials Project"}, "ground_state": {"method": "r²SCAN", "program": "our DFT code", "energy_above_hull_meV_per_atom": 34, "magnetic_order": "none"}, "notes_on_the_results": {"notes": ["The study in r²SCAN has these doubts. At a charge of +1, but for the move of the valence-band top to HSE06's, holes are bound hardly more deeply than in the perfect crystal, if at all, and may lie on the host. So that charge isn't counted. Whether a charge more positive than −1 is stable isn't known, since that turns on an energy that this method can't give. The hybrid ran only on its structures, so a level beside a charge of +1 isn't settled here either.", "As the Fermi level rises through the gap, the defect's charge seems to go from +1 to −1. (+1/−1) isn't settled, and came out 2.00 eV above the valence-band top and 4.49 eV below the conduction-band bottom. It takes more than one electron at once (negative U), and there the charge 0 lies 0.36 eV higher.", "Counting from the valence-band top, the study from r²SCAN's energies, in HSE06's gap of 5.4 eV, has (+1/−1) at 1.09 eV. That puts (+1/−1) 4.34 eV below HSE06's conduction-band bottom. Not all of that study's levels are settled.", "At a charge of −1, it has 8 O at 2.68 to 2.78 Å, where Ba had 8 O at 2.66 to 2.71 Å. At a charge of +1, it has 7 O at 2.71 to 2.74 Å, where Ba had 8 O at 2.66 to 2.71 Å (of which 1 O is now 3.68 Å away), and one O atom has moved 1.5 Å away from the defect's site, and two O have formed a bond of 1.50 Å.", "At a charge of +1, DD-RSH-CAM leaves a force of 1.5 eV/Å, net of any in the perfect cell, on an atom, so that state might gain up to some tenths of an eV by relaxing."]}, "run_times": {"this_property": ["Our DFT code, r²SCAN DFPT permittivity and Born charges with their ground state (25 atoms, 32 k-points, further k-points of its own for the field's response): 90 s on 4 vCPUs (Intel Xeon Platinum 8488C).", "Our DFT code, RPA@r²SCAN dielectric matrix at one q-point with its ground state (25 atoms, 4 k-points, 1,375 empty bands, 150 eV screening cutoff): 33 s on 16 vCPUs (AMD EPYC).", "Our DFT code, DD-RSH-CAM single point (25 atoms, 25 k-points): 40 s on 16 vCPUs (AMD EPYC).", "Our DFT code, DD-RSH-CAM's screened stand-in single point with band energies (25 atoms, 25 k-points, bands at 4 k-points): 2.0 min on 16 vCPUs (AMD EPYC).", "Our DFT code, r²SCAN single point (25 atoms, 32 k-points): 13 s on 4 vCPUs (Intel Xeon Platinum 8259CL).", "Our DFT code, HSE06 single point with band energies (25 atoms, 25 k-points, bands at 4 k-points): 82 s on 16 vCPUs (AMD EPYC).", "Our DFT code, r²SCAN single point with band energies (25 atoms, 81 k-points, bands at 4 k-points): 16 s on 4 vCPUs (AMD EPYC).", "Our DFT code, r²SCAN DFPT Γ-point phonons, permittivity and Born charges with their ground state (25 atoms, 32 k-points, further k-points of its own for the field's response): 55 s on 16 vCPUs (Intel Xeon).", "pydefect, finite-size charge corrections, 27 runs: 2 to 5 s each on 4 vCPUs, summing to 68 s.", "Its runs, timed or not, include those on the perfect crystal, and the semilocal search for the defect's structures."]}}